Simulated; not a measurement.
{"formula": "EuPdGa3", "space_group": "Cmcm", "property": "surface energy and work function", "of": {"face": "(0 0 1)", "termination": "half a plane of Ga, with EuPdGa at 1.47 Å beneath it as cut"}, "method": {"name": "r²SCAN on a slab", "program": "dft", "known_error": "In our r²SCAN tests on four faces of Fe and Ni, work functions were 0.25 to 1.0 eV too low, and Fe's mean surface energy matched measurement; other magnets' are untested."}, "notes": ["The slab was started in the crystal's magnetic order, and no other was tried at the face.", "The surface stress is rough: in our test on one face of a metal, it went from 0.8 to 1.9 N/m with the mesh and the thickness.", "The moments are sizes, for each element's outermost atoms, however deep those lie. Each is within a sphere whose radius is about 0.4 of its atom's shortest bond, so a change in that bond at the face changes the value by that alone.", "The cut leaves half of one plane on each side, and a face that ends in a whole plane can have very different values.", "The cut breaks 18.2 Eu–Ga (3.13 to 3.42 Å), 12.1 Ga–Ga (2.63 to 2.94 Å), 6.1 Eu–Pd (3.26 Å) and 6.1 Pd–Ga (2.54 Å) bonds per nm², for the two new faces together.", "The slab is bare and stoichiometric. A learned potential (PET-OMat) chose its cut and starting positions, from which r²SCAN relaxed it. A reconstruction may have been missed, and no other thickness was tried.", "The remaining notes are on the crystal's structure and ground state.", "r²SCAN puts Eu's filled 4f levels too high, which narrows the gap of a compound of divalent Eu or closes it, and its volume can be 5% too small.", "r²SCAN can choose the wrong magnetic order in a metal."], "caution": "The crystal's structure or ground state is in some doubt; see the notes after the results.", "structure": {"cell": {"a": 6.381, "b": 10.347, "c": 5.882}, "sites": [["Eu", "4c", 0, 0.2331, 0.25], ["Pd", "4c", 0, 0.9026, 0.25], ["Ga", "4c", 0, 0.663, 0.25], ["Ga", "8e", 0.2833, 0, 0]], "relaxed_in": "r²SCAN", "starting_structure": "a calculated one from the Materials Project", "slab": {"atoms": 40, "thickness_A": 11.8, "surface_cell": {"a": 6.38, "b": 10.35, "gamma": 90.0}}}, "values": {"surface_energy_J_per_m2": 1.17, "work_function_eV": 3.87, "tensile_surface_stress_averaged_over_directions_N_per_m": 0.5, "outer_atoms_move_out_from_slab_middle_A": {"Ga": -0.14}, "moment_within_spheres_of_topmost_atoms_μB": {"Eu": 6.83}, "their_moment_within_spheres_in_the_crystal_μB": {"Eu": 6.76}}, "ground_state": {"method": "r²SCAN", "program": "dft", "energy_above_hull_meV_per_atom": 0, "magnetic_order": "antiferromagnetic"}, "notes_on_the_results": {"notes": ["Another cut of this face gives 1.19 J/m², as the mean of its two sides.", "Another cut of this face gives 1.18 J/m².", "The remaining notes are on the crystal's structure and ground state.", "Learned potentials relaxed some other structures of this formula and put them higher, and DFT didn't calculate them, so one may still be lower."]}, "run_times": {"this_property": ["The learned potential PET-OMat, first guess at the structure, which DFT may not use (10 atoms): 15 s on 4 vCPUs (AMD EPYC).", "The learned potential PET-OMat, screening and relaxations of candidate slabs, 3 runs (at most 96 atoms): from 49 s (1 face) to 4.2 min (13 faces) on 16 vCPUs (AMD EPYC), summing to 5.8 min.", "r²SCAN relaxation in a fixed cell, 5 runs (spin-polarised, cell with vacuum): from 33 s (20 atoms, 36 k-points, 4 steps) to 8.1 min (40 atoms, 24 k-points, 5 steps) on 16 vCPUs, summing to 20 min.", "r²SCAN single point, 9 runs (spin-polarised): from 36 s (20 atoms, 81 k-points, cell with vacuum) to 9.2 min (50 atoms, 42 k-points, cell with vacuum) on 16 vCPUs, summing to 31 min.", "Together these used 15 vCPU-hours.", "These runs were for 5 cuts of its faces together."]}}